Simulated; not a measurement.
{"formula": "NiFe2O4", "space_group": "Imma", "property": "the elastic constants, and the bulk, shear and Young's moduli", "method": {"name": "small strains, starting from the crystal as relaxed in PBE+D3", "program": "our DFT code", "run_in": "PBE+D3", "as_run": ["Our DFT code strained the relaxed crystal, in PBE+D3."], "by_quantity": ["elastic constant C₁₁, elastic constant C₁₂, elastic constant C₁₃, elastic constant C₃₃, elastic constant C₄₄, elastic constant C₆₆: PBE+D3; in the model cell's axes, which needn't be the real crystal's"], "in_general": "The cell is strained slightly along each independent direction, its atoms are relaxed, and the elastic constants are read from the stresses, in the ground state's own method and magnetic order. The moduli are Hill's means for a dense polycrystal at 0 K. They say how a perfect crystal gives at first, and nothing of when it yields or breaks. Our DFT code, VASP or ABINIT gives the forces and stresses, and our own scripts fit the constants to them. Outside our DFT code they also relax the atoms, and they correct VASP's stress for its cutoff.", "caveats": ["The ground state's runs didn't search the filling of the open d or f shell, so a state of lower energy, perhaps with a gap, may have been missed.", "The real crystal is a cubic inverse spinel, with Ni and Fe mixed on the octahedral sites. This is an ordered model of it, in Imma, whose a and b axes lie at 45° to the cube's."]}, "notes": ["Our DFT code strained the relaxed crystal, in PBE+D3."], "caution": "Some of these results are doubtful; see the notes after them.", "structure": {"cell": {"a": 5.853, "b": 5.9, "c": 8.24}, "sites": [["Ni", "4a", 0, 0, 0], ["Fe", "4c", 0.25, 0.25, 0.25], ["Fe", "4e", 0, 0.25, 0.624], ["O", "8h", 0, 0.011, 0.2483], ["O", "8i", 0.2402, 0.25, 0.0073]], "relaxed_in": "PBE+D3", "starting_structure": "a calculated one from the Materials Project"}, "values": {"bulk_modulus_in_GPa": 183, "shear_modulus_in_GPa": 60, "Young's_modulus_in_GPa": 163}, "notes_on_the_results": {"notes": ["Elastic constants in GPa (atoms relaxed under strains of about 2%, x along a and y in the plane of a and b): C₁₁ = 265, C₁₂ = 127, C₁₃ = 140, C₂₂ = 282, C₂₃ = 159, C₃₃ = 251, C₄₄ = 64.6, C₅₅ = 64.2, C₆₆ = 51.1.", "A polycrystal, by Hill's mean: bulk modulus 183 GPa, shear modulus 60.2 GPa, Young's modulus 163 GPa, Poisson's ratio 0.35."], "on_the_method": {"caveats": ["D3's coefficients change steeply with this crystal's size, which may have given it a false cell, energy, modulus or magnetic order."]}}, "run_times": {"this_calculation": ["Our DFT code, PBE+D3 relaxation in a fixed cell for the elastic constants, 7 runs (14 atoms, 12×12×12 k-mesh, spin-polarised): from 63 s (3 steps) to 9.4 min (6 steps) on 16 vCPUs, summing to 38 min."]}}